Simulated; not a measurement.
{"formula": "C26H32F2S2", "space_group": "P-1", "property": "band gap under pressure", "method": {"name": "r²SCAN+rVV10, from cells of slightly less and more volume with the shape and atoms relaxed, at 0 K", "program": "dft", "known_error": "In our tests of r²SCAN on nine mostly stiff crystals without moments, the gap's dE/d ln V was on average 1.0 eV from the measured one and its dE/dP 7 meV per GPa, though a soft crystal's error per GPa can be many times that."}, "notes": ["Its molecules, chains or layers are only weakly bound to one another, so the modulus, and any slope per GPa, is rough.", "The remaining notes are on the crystal's structure and ground state.", "In a crystal of molecules, the gap in r²SCAN+rVV10 was typically 35 to 45% narrower than by G₀W₀ in our tests."], "caution": "Some of these results are doubtful; see the notes after them.", "structure": {"cell": {"a": 4.644, "b": 8.149, "c": 15.025, "alpha": 79.32, "beta": 83.35, "gamma": 77.2}, "sites": [["C", "2i", 0.002, 0.3398, 0.4824], ["C", "2i", 0.0196, 0.2963, 0.2089], ["C", "2i", 0.0576, 0.7609, 0.0387], ["C", "2i", 0.0365, 0.1974, 0.7952], ["C", "2i", 0.0834, 0.2532, 0.0453], ["C", "2i", 0.1357, 0.7139, 0.8732], ["C", "2i", 0.1709, 0.2073, 0.8818], ["C", "2i", 0.1875, 0.4385, 0.4325], ["C", "2i", 0.1953, 0.6024, 0.4467], ["C", "2i", 0.2635, 0.1881, 0.7159], ["C", "2i", 0.3855, 0.7083, 0.3925], ["C", "2i", 0.3663, 0.05, 0.6726], ["C", "2i", 0.4053, 0.3252, 0.6782], ["H", "2i", 0.0137, 0.2146, 0.4657], ["H", "2i", 0.072, 0.9117, 0.1942], ["H", "2i", 0.1377, 0.6887, 0.2204], ["H", "2i", 0.1367, 0.4021, 0.1946], ["H", "2i", 0.1345, 0.6855, 0.7314], ["H", "2i", 0.183, 0.8635, 0.0227], ["H", "2i", 0.1842, 0.1795, 0.2275], ["H", "2i", 0.2203, 0.6431, 0.0588], ["H", "2i", 0.21, 0.3553, 0.0283], ["H", "2i", 0.2468, 0.1354, 0.0647], ["H", "2i", 0.2634, 0.8152, 0.8563], ["H", "2i", 0.2977, 0.5952, 0.8915], ["H", "2i", 0.2967, 0.3096, 0.8673], ["H", "2i", 0.297, 0.9293, 0.6854], ["H", "2i", 0.3331, 0.0891, 0.9011], ["H", "2i", 0.3524, 0.4455, 0.7026], ["S", "2i", 0.3662, 0.9133, 0.4126], ["F", "2i", 0.3719, 0.3697, 0.3662]], "relaxed_in": "r²SCAN+rVV10", "starting_structure": "a measured one from the Crystallography Open Database"}, "values": {"gap_slope_with_pressure_meV_per_GPa": null, "gap_slope_with_log_volume_eV": null, "least_direct_gap_slope_with_log_volume_eV": 2.2, "hydrostatic_bulk_modulus_GPa": 10.8}, "ground_state": {"method": "r²SCAN+rVV10", "program": "dft", "energy_above_hull_meV_per_atom": 114, "band_gap_eV": 2.4, "magnetic_order": "none"}, "notes_on_the_results": {"notes": ["With 2% less and more volume (steps of 0.02 in ln V), and the shape and atoms relaxed, the pressure changes by +0.24 and −0.20 GPa, which is a bulk modulus of 10.8 GPa. Each 1% of volume changes a by 0.63%, b by 0.43% and c by −0.10%, and the angles too.", "The r²SCAN+rVV10 gap changes by −44 meV when squeezed and by +29 meV when stretched. Those make no single slope, as the top of the valence bands moves to another k-point when stretched. The squeezed side alone gives a dE/d ln V of 2.22 eV and the stretched side 1.46, and neither counts as a result.", "The least direct gap changes by −45 meV when squeezed and by +43 meV when stretched, so its dE/d ln V is 2.20 eV and its dE/dP is −202.9 meV per GPa.", "The remaining notes are on the crystal's structure and ground state.", "Its volume ends 5% smaller than in the measured structure from which it began. The calculation leaves out thermal and zero-point expansion."]}, "run_times": {"this_property": ["r²SCAN+rVV10 relaxation in a fixed cell, 11 runs (62 atoms, 80 k-points): from 31 s (7 steps) to 2.6 min (10 steps) on 16 vCPUs, summing to 16 min.", "r²SCAN+rVV10 single point with band energies, 3 runs (62 atoms, 24 k-points): from 8 s to 21 s (both of those: bands at 40 k-points) on 16 vCPUs, summing to 38 s.", "Together these used 4.4 vCPU-hours."]}}